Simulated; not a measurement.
{"formula": "CdCr2S4", "space_group": "Fd-3m", "property": "the electronic and static permittivities, Born charges and optical vibrations at Γ", "method": {"name": "the dielectric response, starting from the crystal as relaxed in HSE06+D3", "program": "our DFT code", "run_in": "HSE06+D3", "as_run": ["Our DFT code calculated the response to a field and the vibrations at Γ by perturbation theory in HSE06+D3, for the relaxed crystal, in its magnetic order. The force constants come from a coarser k-mesh than usual, on which soft polar vibrations come out too soft."], "by_quantity": ["birefringence: HSE06+D3, of the electrons alone, at long wavelengths; in size", "refractive index: HSE06+D3, of the electrons alone, at long wavelengths"], "in_general": "Perturbation theory gives the electronic permittivity and, except in most magnets, the Born charges. Where it can't take the ground state's functional, another stands in. Harmonic vibrations give the ions' part. Against measurements, r²SCAN's electronic permittivity was typically 5% off (HSE06's 2%), at worst 31% high or 66% low, and the top frequency 3%. Across 120 crystals, r²SCAN's static permittivity was typically 4% off below 20, and 21% above. Our DFT code gives the electrons' response and force constants. A repeat uses VASP. Our own scripts take slopes where runs give only forces or Berry phases, impose symmetry and sum rules, find the modes, and apply Gonze and Lee's formulas."}, "notes": ["Our DFT code calculated the response to a field and the vibrations at Γ by perturbation theory in HSE06+D3, for the relaxed crystal, in its magnetic order. The force constants come from a coarser k-mesh than usual, on which soft polar vibrations come out too soft."], "caution": "Some of these results are doubtful; see the notes after them.", "structure": {"origin_choice": 2, "cell": {"a": 10.147}, "sites": [["Cd", "8a", 0.125, 0.125, 0.125], ["Cr", "16d", 0.5, 0.5, 0.5], ["S", "32e", 0.2649, 0.2649, 0.2649]], "relaxed_in": "HSE06+D3", "starting_structure": "a measured one from the Crystallography Open Database"}, "values": {"electronic_permittivity": 7.35, "static_permittivity": 9.9, "refractive_index": 2.712, "birefringence": 0, "lowest_optical_vibration_at_Γ_in_cm⁻¹": 103, "highest_vibration_at_Γ_without_the_longitudinal_shift_in_cm⁻¹": 410, "highest_vibration_at_Γ_with_the_longitudinal_shift_in_cm⁻¹": 414}, "notes_on_the_results": {"notes": ["Electronic permittivity ε∞, with the ions held: 7.35. Well below the gap and above the vibrations, the mean gives a refractive index of 2.712.", "Born charges in e, as means over directions: Cd +2.24, Cr +2.26 (principal values +1.49, +1.49 and +3.79), S −1.69.", "Static permittivity, with the ions free and the cell held: 9.93. Of the 2.57 that the ions add to the mean, 1.49 comes from the vibration at 342 cm⁻¹ (kinetic energy 53% Cr and 47% S), 0.61 from that at 106 cm⁻¹ (51% Cd, 26% S and 23% Cr) and 0.32 from that at 398 cm⁻¹ (65% S and 33% Cr). The polar vibrations' mean frequency, weighted by what each adds and taken over inverse squares, is 190 cm⁻¹.", "Optical vibrations at Γ, without the longitudinal shift, in cm⁻¹: 103 (×3), 106* (×3), 130 (×3), 212 (×2), 249 (×3), 261* (×3), 268 (×2), 293 (×3), 319 (×2), 320, 323 (×3), 342* (×3), 364 (×3), 398* (×3), 404, 410. Those marked * are infrared-active. The lowest one's kinetic energy is 92% Cd, and the highest one's 100% S. With the field that a long polar wave brings, the highest frequency in any direction is 414 cm⁻¹, and that vibration's kinetic energy is 63% S and 35% Cr."], "on_the_method": {"caveats": ["D3's coefficients change steeply with this crystal's size, which may have given it a false cell, energy, modulus or magnetic order."]}}, "run_times": {"this_calculation": ["Our DFT code, HSE06+D3 DFPT Γ-point phonons with their ground state (14 atoms, 16 k-points, spin-polarised): 4.0 min on 32 vCPUs (Intel Xeon).", "Our DFT code, HSE06 single point (14 atoms, 3×3×3 k-mesh, spin-polarised): 27 s on 16 vCPUs (AMD EPYC).", "Our DFT code, HSE06 DFPT permittivity and Born charges with their ground state (14 atoms, 3×3×3 k-mesh, 6×6×6 k-mesh for the field's response in a reduced basis, 2×2×2 k-mesh for the exact exchange in that response, spin-polarised): 11 min on 32 vCPUs (Intel Xeon).", "Together these used 8.3 vCPU-hours."]}}